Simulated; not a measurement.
{"formula": "CdZnTe2", "space_group": "Cm", "property": "infrared spectrum", "method": {"name": "r²SCAN+rVV10, from the harmonic vibrations at Γ and the Born charges, with the response to a field in r²SCAN", "program": "dft", "known_error": "In our tests of r²SCAN on 200 measured infrared and Raman lines of 41 crystals, half of the frequencies were within 1.6% and nine in ten within 7%, soft ones worst, but no intensity was compared with a measurement."}, "notes": ["By symmetry, the optical modes are 14A′ + 7A″, seen in both Raman and infrared spectra.", "Only a few kinds of bond are examined in naming a mode's motion, so it may also stretch others.", "The lines are at their harmonic, transverse frequencies. Stability away from Γ wasn't calculated. Intensities are areas, averaged over directions and for a mole of the formula as it's written. A relative one has the largest as 100. Brackets give the direction of the field that is absorbed. Only the main shares of the kinetic energy are given.", "The values leave out spin–orbit coupling.", "The remaining notes are on the crystal's structure and ground state.", "The gap in r²SCAN+rVV10 is typically 20 to 30% too narrow, by our tests.", "With spin–orbit coupling a gap in r²SCAN+rVV10 is usually too narrow, so it needn't be nearer the real one than the gap without."], "values": {"infrared_active_lines": 21, "strongest_line_cm-1": 151, "its_intensity_km_per_mol": 93.8, "total_intensity_km_per_mol": 523, "highest_polar_longitudinal_frequency_cm-1": 196, "lines": [{"frequency_cm-1": 30, "symmetry": "A″ (∥ b)", "relative_intensity": 0, "raman_active": true, "kinetic_energy": "Cd 50%, Te 47%"}, {"frequency_cm-1": 33, "symmetry": "A′ (⊥ b)", "relative_intensity": 0, "raman_active": true, "kinetic_energy": "Te 52%, Cd 35%"}, {"frequency_cm-1": 42, "symmetry": "A″ (∥ b)", "relative_intensity": 0, "raman_active": true, "kinetic_energy": "Te 49%, Cd 29%, Zn 22%"}, {"frequency_cm-1": 46, "symmetry": "A″ (∥ b)", "relative_intensity": 0, "raman_active": true, "kinetic_energy": "Te 56%, Zn 39%"}, {"frequency_cm-1": 56, "symmetry": "A′ (⊥ b)", "relative_intensity": 0, "raman_active": true, "kinetic_energy": "Cd 43%, Te 42%, Zn 16%"}, {"frequency_cm-1": 59, "symmetry": "A′ (⊥ b)", "relative_intensity": 0, "raman_active": true, "kinetic_energy": "Te 45%, Cd 28%, Zn 27%"}, {"frequency_cm-1": 113, "symmetry": "A′ (⊥ b)", "relative_intensity": 5, "raman_active": true, "kinetic_energy": "Te 55%, Cd 36%"}, {"frequency_cm-1": 116, "symmetry": "A′ (⊥ b)", "relative_intensity": 2, "raman_active": true, "kinetic_energy": "Te 66%, Cd 19%"}, {"frequency_cm-1": 125, "symmetry": "A′ (⊥ b)", "relative_intensity": 0, "raman_active": true, "kinetic_energy": "Te 69%, Zn 20%"}, {"frequency_cm-1": 146, "symmetry": "A′ (⊥ b)", "relative_intensity": 25, "raman_active": true, "kinetic_energy": "Te 50%, Cd 49%", "motion": "stretches Cd–Te"}, {"frequency_cm-1": 147, "symmetry": "A″ (∥ b)", "relative_intensity": 72, "raman_active": true, "kinetic_energy": "Te 54%, Cd 45%", "motion": "stretches Cd–Te"}, {"frequency_cm-1": 148, "symmetry": "A″ (∥ b)", "relative_intensity": 5, "raman_active": true, "kinetic_energy": "Te 55%, Cd 44%", "motion": "stretches Cd–Te"}, {"frequency_cm-1": 148, "symmetry": "A′ (⊥ b)", "relative_intensity": 41, "raman_active": true, "kinetic_energy": "Te 50%, Cd 47%", "motion": "stretches Cd–Te"}, {"frequency_cm-1": 151, "symmetry": "A′ (⊥ b)", "relative_intensity": 100, "raman_active": true, "kinetic_energy": "Te 53%, Cd 43%", "motion": "stretches Cd–Te"}, {"frequency_cm-1": 154, "symmetry": "A′ (⊥ b)", "relative_intensity": 1, "raman_active": true, "kinetic_energy": "Te 61%, Cd 36%", "motion": "stretches Cd–Te"}, {"frequency_cm-1": 168, "symmetry": "A″ (∥ b)", "relative_intensity": 47, "raman_active": true, "kinetic_energy": "Zn 59%, Te 41%", "motion": "stretches Zn–Te"}, {"frequency_cm-1": 169, "symmetry": "A″ (∥ b)", "relative_intensity": 62, "raman_active": true, "kinetic_energy": "Zn 61%, Te 39%", "motion": "stretches Zn–Te"}, {"frequency_cm-1": 171, "symmetry": "A′ (⊥ b)", "relative_intensity": 73, "raman_active": true, "kinetic_energy": "Zn 71%, Te 29%", "motion": "stretches Zn–Te"}, {"frequency_cm-1": 174, "symmetry": "A′ (⊥ b)", "relative_intensity": 39, "raman_active": true, "kinetic_energy": "Zn 70%, Te 30%", "motion": "stretches Zn–Te"}, {"frequency_cm-1": 178, "symmetry": "A′ (⊥ b)", "relative_intensity": 6, "raman_active": true, "kinetic_energy": "Zn 62%, Te 38%", "motion": "stretches Zn–Te"}, {"frequency_cm-1": 180, "symmetry": "A′ (⊥ b)", "relative_intensity": 78, "raman_active": true, "kinetic_energy": "Zn 58%, Te 41%", "motion": "stretches Zn–Te"}]}, "structure": {"cell": {"a": 14.74, "b": 4.433, "c": 7.747, "beta": 99.74}, "sites": [["Cd", "2a", 0, 0, 0], ["Cd", "2a", 0.2449, 0, 0.7371], ["Zn", "2a", 0.4938, 0, 0.4858], ["Zn", "2a", 0.7488, 0, 0.2468], ["Te", "2a", 0.1938, 0, 0.0712], ["Te", "2a", 0.4383, 0, 0.7911], ["Te", "2a", 0.6753, 0, 0.5347], ["Te", "2a", 0.9306, 0, 0.3174]], "relaxed_in": "r²SCAN+rVV10", "starting_structure": "a calculated one from the Alexandria database"}, "ground_state": {"method": "r²SCAN+rVV10", "program": "dft", "energy_above_hull_meV_per_atom": 8, "magnetic_order": "none"}, "notes_on_the_results": {"notes": ["The Born charges, as means over directions and each element's atoms, are 2.18 for Cd, 2.07 for Zn and −2.12 for Te."]}, "run_times": {"this_property": ["r²SCAN+rVV10 finite-difference Γ-point phonons with their ground state (8 atoms, 96 k-points): 2.3 min on 16 vCPUs (AMD EPYC).", "r²SCAN DFPT permittivity and Born charges with their ground state (8 atoms, 96 k-points, 432-point k-mesh for the density and further k-points of its own for the field's response): 2.3 min on 16 vCPUs (AMD EPYC).", "Together these used 73 vCPU-minutes."]}}